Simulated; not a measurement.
{"formula": "CdPtSbO6", "space_group": "P-31c", "property": "orbital make-up of the electronic states", "method": {"name": "r²SCAN, with Löwdin's projections of the states", "program": "our DFT code", "known_error": "In our tests on 61 crystals, our DFT code and VASP agreed within 0.05 eV on a centre and 1 point on a share nine times in ten, but another choice of orbitals often changes a share by 10 to 60% of itself, and typically moves a centre by 0.1 eV, or by 0.3 for an early metal's d and 0.7 for a metal's p."}, "notes": ["Our DFT code projects the states on free atoms' orbitals, made orthogonal by Löwdin's method, and our own script averages over energy, so counts and shares are approximate.", "A shell's centre is the mean energy of the middle 80% of its filled states, over all its element's atoms, and its marks are the means around their 10% and 90% points. Its count includes its share of the bonds, so a formally empty shell has one too.", "What a shell has below the lowest energy that is counted, as in the 2s bands of N, O and F, is left out, so its count can be short.", "In our tests against measurement (in arXiv:1505.05245 and arXiv:2007.11150), r²SCAN put the d states of Zn and Cd 1.6 to 3.2 eV too high.", "Energies are from the Fermi level, and states are counted down to −12 eV, or −17 for Cd 4d and Sb 5s. A shell may have gaps between its marks, so its centre is a mean and needn't be a level. Weight in a distant band can pull a mark far out, and the centre too.", "Densities of states are of both spins, and are converged to about 5%, except beside narrow peaks and in dips. Those at the Fermi level are averaged over about 0.1 eV, so beside a steep edge they take in its tail.", "The rest of the states lies in shells that aren't named, such as most elements' outer s, or in no orbital, as between the atoms. Most metals' empty p shells aren't projected on, so their neighbours' counts and shares take in part of that weight.", "These states are calculated without spin–orbit coupling, which would split Pt 5d and Sb 5p.", "The remaining notes are on the crystal's structure and ground state.", "Without a U, r²SCAN can turn an insulating oxide or halide with moments into a metal.", "r²SCAN can give a metal moments that are too large, or that the real one lacks, and can choose the wrong order."], "caution": "The crystal's structure or ground state is in some doubt; see the notes after the results.", "values": {"filled_shells": {"Cd 4d": {"electrons_per_atom": 9.9, "centre_eV": -6.45, "lower_mark_eV": -7.2, "upper_mark_eV": -4.6}, "Pt 5d": {"electrons_per_atom": 7.4, "centre_eV": -4.21, "lower_mark_eV": -6.9, "upper_mark_eV": -0.4}, "Sb 5s": {"electrons_per_atom": 0.7, "centre_eV": -8.11, "lower_mark_eV": -8.8, "upper_mark_eV": -3.8}, "Sb 5p": {"electrons_per_atom": 1.0, "centre_eV": -5.05, "lower_mark_eV": -7.1, "upper_mark_eV": -2.0}, "O 2p": {"electrons_per_atom": 5.0, "centre_eV": -3.2, "lower_mark_eV": -6.7, "upper_mark_eV": -0.9}}, "states_at_the_fermi_level_per_eV_per_atom": 0.41, "mean_states_per_eV_per_atom_in_ranges_from_the_fermi_level": {"−1.5 to 0 eV": 0.66, "−0.3 to 0 eV": 0.62, "0 to 0.3 eV": 0.34, "0 to 1.5 eV": 0.075}, "shares_at_the_fermi_level_percent": {"O 2p": 64, "Pt 5d": 31, "Cd 4d": 1, "Sb 5p": 1, "the rest": 2}, "states_at_the_fermi_level_per_eV_per_atom_of_its_element": {"Cd 4d": 0.037, "Pt 5d": 1.16, "Sb 5s": 0.01, "Sb 5p": 0.036, "O 2p": 0.4}}, "structure": {"cell": {"a": 5.248, "c": 9.483}, "sites": [["Cd", "2b", 0, 0, 0], ["Pt", "2c", "1/3", "2/3", 0.25], ["Sb", "2d", "2/3", "1/3", 0.25], ["O", "12i", 0.0027, 0.3638, 0.1375]], "relaxed_in": "r²SCAN", "starting_structure": "a calculated one from the Alexandria database"}, "ground_state": {"method": "r²SCAN", "program": "our DFT code", "energy_above_hull_meV_per_atom": 72, "magnetic_order": "ferromagnetic"}, "notes_on_the_results": {"notes": ["Within 1.5 eV of the Fermi level the density of states, per eV and atom and averaged over about 0.1 eV, is highest (1.02) at −1.45 eV. Within 1.5 eV of the Fermi level it is lowest (0.000) at the upper end of that range.", "The remaining notes are on the crystal's structure and ground state.", "The Pt ions lie on a symmetry axis and, by a rough count from the net moment, may have their d level partly filled. Uniform strains that split it led to no clearly lower state, but no run started from a Jahn–Teller distortion that alternates from ion to ion. So r²SCAN could have missed a gap that needs such a distortion, or an order of the orbitals or charges.", "Spin–orbit coupling takes the ground state's density of states at the Fermi level from 0.41 to 0.59 per eV per atom. So large a change may come from a sharp peak, and is then unreliable."]}, "run_times": {"this_property": ["Our DFT code, r²SCAN single point with density of states (18 atoms, 256 k-points, 1,575-point k-mesh for the density of states, spin-polarised): 89 s on 16 vCPUs (Intel Xeon)."]}}